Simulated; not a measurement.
{"formula": "Mg3Pd3In2", "space_group": "Immm", "property": "relaxed structure and formation energy", "method": {"name": "r²SCAN", "program": "dft", "known_error": "On alloys and other crystals with few anions or none in our tests, it missed measured formation enthalpies by 0.05 eV per atom and volumes by 1.5% on average. Its competing phases and elements may have used any of our builds. Put on one zero, their energies agreed within 0.13 meV per atom in nine of ten, but about one magnetic run in fifty ended in another state."}, "notes": ["A learned potential took the relaxation's first steps, and DFT finished it. No distortion of lower symmetry was looked for, except any that an order of spins or orbitals brings, so the crystal may be unstable against one.", "The hull is built from a list of measured and predicted phases of these elements, in the same method. Most of those were relaxed by a learned potential and then loosely by DFT, which in a few left the potential's cell as it was.", "In our tests the cohesive energies of 22 transition metals missed by 0.4 eV per atom on average, and a compound carries its elements' errors in proportion.", "The states at the Fermi level are averaged over about 0.1 eV.", "A label such as Mg1 counts that element's sites, in the structure's order.", "The formation energy is relative to hcp Mg, fcc Pd (ferromagnetic in r²SCAN, unlike the real metal; the moments lower that metal by about 10 meV per Pd atom) and tetragonal In.", "Our list of phases has no other structure of this formula, so none was compared."], "caution": "Some of these results are doubtful; see the notes after them.", "structure": {"cell": {"a": 3.051, "b": 4.531, "c": 21.526}, "sites": [["Mg", "2a", 0, 0, 0], ["Mg", "4j", 0.5, 0, 0.3943], ["Pd", "2c", 0.5, 0.5, 0], ["Pd", "4j", 0.5, 0, 0.104], ["In", "4i", 0, 0, 0.2131]], "relaxed_in": "r²SCAN", "before_relaxation": {"source": "a calculated one from the Alexandria database", "space_group": "Immm", "cell": {"a": 3.121, "b": 4.539, "c": 21.549}, "sites": [["Mg", "2a", 0, 0, 0], ["Mg", "4j", 0.5, 0, 0.3937], ["Pd", "2c", 0.5, 0.5, 0], ["Pd", "4j", 0.5, 0, 0.1037], ["In", "4i", 0, 0, 0.2135]]}}, "values": {"formation_energy_eV_per_atom": -0.548, "energy_above_hull_meV_per_atom": 42, "cohesive_energy_eV_per_atom": 3.33, "band_gap_eV": 0.0, "states_at_fermi_level_per_eV_per_atom": 0.32, "unenhanced_sommerfeld_coefficient_mJ_per_K2_per_mol_of_atoms": 0.75, "density_g_per_cm3": 6.94, "volume_Å3_per_atom": 18.6, "magnetic_order": "none", "dimensions_of_bonding": 3, "is_polar": false, "nearest_neighbours_Å": {"Mg–Pd": 2.71, "Pd–In": 2.8}, "neighbours": {"Mg1": "8 Pd (4 at 2.71 and 4 at 2.73 Å) and 6 Mg (2 at 3.05 and 4 at 3.21 Å)", "Mg2": "6 Pd (4 at 2.73 and 2 at 2.74 Å), 4 Mg (2 at 3.05 and 2 at 3.21 Å) and 2 In at 3.24 Å", "Pd1": "8 Mg (4 at 2.73 and 4 at 2.74 Å) and 6 Pd (2 at 3.05 and 4 at 3.18 Å)", "Pd2": "6 Mg (2 at 2.71 and 4 at 2.73 Å), 2 In at 2.80 Å and 4 Pd (2 at 3.05 and 2 at 3.18 Å) [distorted anticuboctahedron]", "In": "2 Pd at 2.80 Å, 6 In (2 at 3.05 and 4 at 3.16 Å) and 2 Mg at 3.24 Å"}, "lowest_mixture_of_other_formulas": [{"formula": "MgPd2In2", "space_group": "P-3m1", "share_of_atoms": 0.417, "formation_energy_eV_per_atom": -0.617, "structure_is_from": "Alexandria"}, {"formula": "Mg2PdIn", "space_group": "P4/mmm", "share_of_atoms": 0.333, "formation_energy_eV_per_atom": -0.461, "structure_is_from": "Alexandria"}, {"formula": "MgPd", "space_group": "Pm-3m", "share_of_atoms": 0.25, "formation_energy_eV_per_atom": -0.717, "structure_is_from": "the Materials Project"}], "energy_above_that_mixture_meV_per_atom": 42}, "notes_on_the_results": {"notes": ["In a separate calculation of its elastic constants at 0 K, a strain lowered the structure's energy, so it came out mechanically unstable. These values are for it undistorted.", "No lower state came from starting with parallel spins."]}, "run_times": {"relaxation_and_ground_state": ["The learned potential PET-MAD, first guess at the structure, which DFT may not use (8 atoms): 17 s on 4 vCPUs (AMD EPYC).", "r²SCAN single point, 5 runs (8 atoms): from 13 s to 26 s (both of those: 240 k-points, spin-polarised, light settings) on 4 vCPUs, summing to 85 s.", "r²SCAN relaxation (8 atoms, 336 k-points, 5 steps): 10 s on 16 vCPUs (AMD EPYC).", "r²SCAN single point with band energies (8 atoms, 400 k-points, bands at 270 k-points): 9 s on 16 vCPUs (AMD EPYC).", "Together these used 12 vCPU-minutes."]}}